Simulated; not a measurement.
{"material": "amorphous TeO₂", "defect": "H in place of O", "method": "These results are calculated by density functional theory, in the hybrid HSE06 unless a key names another functional. The film is modelled by 6 periodic cells, with no surface, which were chosen from 8 for a low energy and a wide gap. First the learned potential PET-MAD-S 1.6 quenched them from the melt at about 50 K/ps, with springs to keep hot anions from pairing. r²SCAN then aged each by keeping whichever of over 100 local disturbances lowered it, and r²SCAN+rVV10 relaxed it to zero stress. Plain r²SCAN then relaxed its atoms once more. Each site is a random O atom of a cell. The film only relaxes about the defect, and isn't melted or annealed with it, so an impurity that was there during growth may be bonded otherwise. Our plane-wave PAW DFT code relaxed each charge at fixed volume and spin, first in r²SCAN (500 eV) from distorted starts and from the neighbouring charges' structures, and then in HSE06 (450 eV) from the best of those, at Γ. Spin–orbit coupling and zero-point motion are left out. Charged cells have Kumagai and Oba's correction, and vertical levels that of Gake et al., both in our own code, with the film's dielectric constants from perturbation theory in r²SCAN, at Γ in one to three of its cells.", "known_error": "In our tests, mostly on vacancies, H and main-group guests in oxides and nitrides, a site's thermodynamic level in HSE06 moved by 0.05 eV in VASP at the same structures (root mean square), by 0.2 in a cell four times as large, and by 0.2 with 60% more starts, which moved a mean of six sites by 0.1. Most hardly moved, and a few by 1 eV or more. Those starts moved HSE06's vertical levels by 0.4 eV, and formation energies in both HSE06 and r²SCAN by 0.2, apart from two sites in Si₃N₄. Where we compared them, HSE06's gaps of such cells lay from about 1.5 eV under measured ones (SiO₂ and AlN) to about 1 over (Nb₂O₅), so whether a level near an edge is in a real film's gap isn't settled.", "check_against_measurements": "In HSE06, eleven vertical levels in amorphous oxides were 0.9 eV from measured absorption, photoemission and detrapping energies (root mean square), which misses our bar of 0.6, though an absorption also has the attraction that these leave out. The error in a change was 1.2 eV, against 2.1 for predicting none. HSE06's thermodynamic levels in two silicate glasses failed against redox potentials in melts: under 80% of pairs were in order, and changes were worse than predicting none. A melt compensates each charge and these cells don't, and the errors follow the defect's charge, by about 1 eV for each unit.", "definitions": "A level is the Fermi level at which two relaxed charges are equal in energy, whatever barrier lies between them. A vertical level keeps the atoms of its first charge, and has no attraction between electron and hole. Each method's edges are its own highest filled and lowest empty levels of the same cell with nothing added. They can be tail states, and they and the film's own traps can lie on the miscoordinated atoms that a fast quench leaves. U is the level at which a charge gains an electron less that at which it loses one. It is given only at sites where every carrier is on or beside the defect, so its mean needn't be the difference of the mean levels. A carrier counts as spread if under about half of it lies in a sphere of 15 atoms' volume. So small a cell can't hold a shallow, hydrogen-like state. A state with no unpaired electron is spin-restricted. Each method has its own state of each charge, which is the lowest that it found, except that one with a spread carrier has to be 0.7 eV lower to count, and one with a carrier trapped elsewhere 0.5 eV. Charges that weren't tried can be lower, as the film itself can trap further carriers. A bond is any contact within 0.45 Å of the covalent radii's sum that no third atom bridges at over 80°. Formation energies have the Fermi level at the method's own valence edge, and exchange atoms with H₂ molecules and O₂ molecules. They leave out what the glass itself gained, where undoing the defect shows a gain. An atom's spin or share is that in its Voronoi cell.", "charges_tried": ["+1", "0", "−1"], "site": "3 of 6", "place_angstrom": [8.82, 3.0, 3.57], "bonds_of_the_O_that_was_there_in_r2scan": "Te at 1.89, Te at 2.29 Å", "the_host_cells_atoms_by_number_of_bonds_in_r2scan": {"O": {"1": 4, "2": 59, "3": 5}, "Te": {"3": 6, "4": 21, "5": 7}}, "structure_before_relaxing_made_from_the_r2scan_host": {"lattice_angstrom": [[11.689, 0.413, 0.108], [0.408, 12.159, -0.186], [0.103, -0.189, 11.283]], "positions_angstrom": {"O1": [3.26, 4.94, 6.33], "O2": [4.18, 8.96, 10.59], "O3": [10.74, 4.18, 10.02], "O4": [5.55, 7.62, 1.23], "O5": [5.64, 3.93, 7.05], "O6": [0.35, 11.66, 9.03], "O7": [6.47, 4.13, 11.32], "O8": [9.01, 12.42, 3.95], "O9": [1.46, 7.11, 0.15], "O10": [7.77, 5.45, 6.95], "O11": [10.88, 8.06, 4.29], "O12": [7.81, 9.71, 9.44], "O13": [1.95, 4.43, 10.61], "O14": [10.85, 7.01, 6.99], "O15": [8.89, 3.19, 0.95], "O16": [8.99, 0.51, 8.38], "O17": [0.44, 1.87, 5.2], "O18": [8.43, 5.95, 0.67], "O19": [6.99, 1.53, 10.5], "O20": [9.34, 10.75, 6.12], "O21": [8.94, 6.04, 4.64], "O22": [3.32, 7.07, 8.17], "O23": [5.22, 1.36, 7.02], "O24": [9.99, 0.0, 0.33], "O25": [1.69, 9.09, 3.88], "O26": [10.62, 7.76, 0.66], "O27": [4.15, 11.23, 5.41], "O28": [8.18, 9.56, 4.22], "O29": [6.61, 2.47, 1.99], "O30": [1.73, 1.72, 9.94], "O31": [3.09, 8.32, 1.69], "O32": [6.19, 5.41, 9.15], "O33": [1.6, 1.04, 2.68], "O34": [4.72, 3.92, 3.41], "O35": [8.31, 3.49, 9.14], "O36": [-0.43, -0.4, 6.59], "O37": [5.25, 12.32, 0.53], "O38": [4.53, 6.67, 3.9], "O39": [9.64, 10.31, 2.04], "O40": [8.12, 8.68, 0.53], "O41": [9.12, 7.38, 9.28], "O42": [6.41, 10.2, 6.38], "O43": [9.87, 3.98, 5.93], "O44": [3.16, 2.78, 8.02], "O45": [11.67, 6.57, 9.51], "O46": [6.04, 2.11, 4.54], "O47": [1.32, 6.47, 2.78], "O48": [2.12, 3.72, 2.27], "O49": [3.59, 11.19, 2.5], "O50": [4.33, 10.13, 8.07], "O51": [3.75, 5.55, 1.47], "O52": [4.48, 1.19, 9.74], "O53": [6.17, 12.07, 3.06], "O54": [6.7, 7.77, 7.94], "O55": [3.46, 1.34, 4.48], "O56": [1.02, 9.96, -0.29], "O57": [2.28, 9.59, 6.5], "O58": [5.37, 9.34, 3.53], "O59": [10.89, 2.61, 7.91], "O60": [13.44, 7.4, 5.84], "O61": [10.43, 5.86, 2.52], "O62": [10.73, 1.4, 2.59], "O63": [6.58, 7.69, 5.28], "O64": [7.82, 2.35, 6.4], "O65": [0.48, 2.58, 0.81], "O66": [7.73, 11.53, 0.38], "O67": [3.0, 11.38, 9.91], "Te68": [7.51, 4.32, 1.57], "Te69": [2.09, 5.96, 7.38], "Te70": [4.98, 1.97, 2.93], "Te71": [4.38, 9.57, 6.23], "Te72": [6.7, 0.92, 5.91], "Te73": [9.26, 10.42, 0.15], "Te74": [0.16, 5.71, -0.1], "Te75": [0.6, 11.78, -0.38], "Te76": [10.84, 6.19, 4.36], "Te77": [8.11, 4.29, 5.34], "Te78": [9.74, 10.68, 4.1], "Te79": [10.57, 11.31, 7.82], "Te80": [9.13, 7.36, 1.74], "Te81": [5.95, 5.99, 7.35], "Te82": [7.79, 8.96, 6.11], "Te83": [2.77, 12.04, 4.05], "Te84": [2.89, 9.55, 9.37], "Te85": [10.13, 6.02, 8.36], "Te86": [2.26, 3.03, 0.23], "Te87": [6.46, 3.32, 9.58], "Te88": [9.98, 2.54, 9.64], "Te89": [4.12, 3.04, 6.4], "Te90": [8.81, 1.54, 2.38], "Te91": [10.5, 1.92, 6.14], "Te92": [3.95, 7.2, 0.35], "Te93": [7.35, 7.98, 9.83], "Te94": [6.05, 7.59, 3.32], "Te95": [1.2, 8.15, 1.98], "Te96": [6.43, 12.06, 10.26], "Te97": [5.39, 10.77, 1.97], "Te98": [0.35, 2.43, 2.8], "Te99": [0.9, 8.7, 5.53], "Te100": [2.93, 0.85, 8.75], "Te101": [3.2, 5.15, 3.25], "H102": [8.82, 3.0, 3.57]}}, "gap_in_hse06_ev": 3.94, "gap_in_r2scan_ev": 3.1, "levels": [{"charges": "+1/0", "above_valence_edge_in_hse06_ev": 3.0, "below_conduction_edge_in_hse06_ev": 0.94, "above_valence_edge_in_r2scan_ev": 2.4, "notes_on_hse06": ["Here a carrier lies mainly on the film's atoms beyond the defect's first neighbours at charge 0, in a trap that the film has anyway or that the defect made."]}, {"charges": "0/−1", "above_valence_edge_in_hse06_ev": 2.27, "below_conduction_edge_in_hse06_ev": 1.67, "above_valence_edge_in_r2scan_ev": 1.87, "notes_on_hse06": ["Here a carrier lies mainly on the film's atoms beyond the defect's first neighbours at charge 0, in a trap that the film has anyway or that the defect made."]}, {"charges": "+1/−1", "above_valence_edge_in_hse06_ev": 2.63, "below_conduction_edge_in_hse06_ev": 1.31, "above_valence_edge_in_r2scan_ev": 2.13}], "vertical_levels": [{"from_charge": "−1", "to_charge": "0", "above_valence_edge_in_hse06_ev": 1.4, "below_conduction_edge_in_hse06_ev": 2.54}], "states_in_hse06": [{"charge": "+1", "unpaired_electrons": 0, "lowest_of_the_charges_tried_at_fermi_levels": "below 2.63 eV", "formation_energy_in_hse06_ev": -0.69, "formation_energy_in_r2scan_ev": 0.09, "correction_included_in_hse06_ev": -0.05, "bonds_of_the_added_H": "O at 0.97 Å", "unpaired_electrons_tried_in_either_method": [0], "starts": {"HSE06": 1, "r²SCAN": 11}, "largest_force_ev_per_angstrom": 0.022, "relaxed_positions_of_atoms_that_moved_over_0.15_angstrom": {"O10": [7.8, 5.6, 6.97], "O12": [7.82, 9.54, 9.69], "O13": [1.78, 4.39, 10.72], "O15": [8.97, 3.21, 3.75], "O16": [9.11, 0.56, 8.52], "O18": [8.47, 6.09, 0.57], "O24": [10.14, 0.24, 0.27], "O26": [10.57, 7.91, 0.82], "O39": [9.65, 10.82, 1.9], "O40": [8.06, 8.84, 0.81], "O43": [9.87, 4.02, 6.11], "O47": [1.16, 6.51, 2.83], "O48": [1.89, 3.77, 2.31], "O51": [3.61, 5.51, 1.47], "O62": [10.85, 0.98, 2.75], "O65": [0.38, 2.42, 0.85], "O66": [7.86, 11.61, 0.22], "Te68": [7.68, 4.12, 1.51], "Te73": [9.04, 10.17, -0.09], "Te75": [0.83, 11.77, -0.36], "Te76": [11.0, 6.23, 4.27], "Te77": [8.22, 4.41, 5.29], "Te78": [9.76, 10.71, 4.37], "Te79": [10.73, 11.41, 7.94], "Te86": [2.14, 3.03, 0.4], "Te90": [9.15, 0.57, 1.94], "Te93": [7.29, 7.71, 9.82], "Te94": [5.99, 7.51, 3.2], "Te98": [0.2, 2.23, 2.88], "H102": [8.28, 2.53, 3.71]}}, {"charge": "0", "unpaired_electrons": 1, "carriers": "some trapped elsewhere in the film", "formation_energy_in_hse06_ev": 2.31, "formation_energy_in_r2scan_ev": 2.5, "bonds_of_the_added_H": "O at 0.98 Å", "atoms_with_most_spin": [{"atom": "Te90", "spin": 0.49, "from_the_added_atom_angstrom": 3.2, "bonds": "O at 1.92, O at 1.94 Å"}, {"atom": "Te68", "spin": 0.19, "from_the_added_atom_angstrom": 2.7, "bonds": "O at 1.99, O at 2.01, O at 2.35 Å"}], "other_minima": [{"uncorrected_energy_over_this_in_hse06_ev": 0.19, "unpaired_electrons": 1}, {"uncorrected_energy_over_this_in_hse06_ev": 0.6, "unpaired_electrons": 1, "carriers": "on or beside the defect"}], "unpaired_electrons_tried_in_either_method": [1], "starts": {"HSE06": 4, "r²SCAN": 19}, "largest_force_ev_per_angstrom": 0.029, "relaxed_positions_of_atoms_that_moved_over_0.15_angstrom": {"O5": [5.74, 4.01, 6.92], "O6": [0.17, 11.82, 9.09], "O7": [6.13, 4.04, 11.22], "O8": [8.76, 12.43, 4.08], "O10": [7.86, 5.58, 6.94], "O12": [7.89, 9.66, 9.64], "O15": [8.92, 3.72, 3.31], "O18": [8.43, 6.1, 0.63], "O21": [9.1, 6.19, 4.72], "O24": [10.03, 0.24, 0.47], "O39": [9.59, 10.49, 2.1], "O40": [8.11, 8.79, 0.7], "O47": [1.15, 6.53, 2.82], "O56": [0.9, 9.97, -0.39], "O62": [10.69, 1.44, 2.88], "O67": [2.81, 11.34, 9.79], "Te68": [7.34, 4.18, 1.43], "Te73": [9.13, 10.37, 0.21], "Te75": [0.8, 11.81, -0.49], "Te76": [11.02, 6.32, 4.33], "Te77": [8.25, 4.49, 5.21], "Te78": [9.65, 10.82, 4.09], "Te90": [9.16, 1.44, 1.73], "Te98": [0.41, 2.39, 2.94], "Te100": [2.95, 1.02, 8.69], "H102": [9.55, 4.39, 2.97]}}, {"charge": "−1", "unpaired_electrons": 0, "carriers": "on or beside the defect", "lowest_of_the_charges_tried_at_fermi_levels": "above 2.63 eV", "formation_energy_in_hse06_ev": 4.58, "formation_energy_in_r2scan_ev": 4.36, "correction_included_in_hse06_ev": 0.12, "bonds_of_the_added_H": "O at 0.98 Å", "other_minima": [{"uncorrected_energy_over_this_in_hse06_ev": 1.13, "unpaired_electrons": 2, "carriers": "some trapped elsewhere in the film"}], "unpaired_electrons_tried_in_either_method": [0, 2], "starts": {"HSE06": 2, "r²SCAN": 26}, "largest_force_ev_per_angstrom": 0.021, "relaxed_positions_of_atoms_that_moved_over_0.15_angstrom": {"O2": [4.02, 8.98, 10.63], "O5": [5.69, 3.99, 6.82], "O6": [0.12, 11.88, 9.19], "O7": [5.93, 4.03, 11.13], "O8": [8.73, 12.41, 4.12], "O13": [1.93, 4.41, 10.78], "O15": [8.96, 3.59, 3.01], "O16": [8.85, 0.51, 8.3], "O18": [8.4, 6.1, 0.53], "O21": [9.06, 6.12, 4.71], "O24": [10.12, 0.06, 0.66], "O29": [6.39, 2.45, 1.92], "O32": [6.12, 5.35, 9.02], "O33": [1.65, 0.96, 2.82], "O35": [8.22, 3.58, 9.26], "O43": [9.95, 3.93, 5.72], "O47": [1.09, 6.5, 2.75], "O55": [3.42, 1.25, 4.67], "O59": [10.74, 2.65, 7.87], "O62": [10.71, 1.46, 3.0], "O65": [0.56, 2.49, 0.98], "O67": [2.86, 11.39, 9.8], "Te68": [7.18, 4.2, 1.32], "Te76": [10.95, 6.26, 4.27], "Te77": [8.21, 4.41, 5.24], "Te78": [9.63, 10.82, 4.12], "Te83": [2.8, 11.93, 4.18], "Te87": [6.34, 3.28, 9.44], "Te90": [9.28, 1.87, 1.68], "Te98": [0.44, 2.35, 3.02], "H102": [9.52, 4.34, 2.72]}}]}